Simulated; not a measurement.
{"formula": "SrYAgSe3", "space_group": "C2/m", "property": "Bader charges", "method": {"name": "r²SCAN+rVV10, with Bader's analysis of the density", "program": "our DFT code", "known_error": "In our tests on over 100 crystals, our DFT code's and VASP's mean charges of an element differed by 0.01 e in the median, and by about 0.3 e at most, in perchlorates, where our DFT code's match a calculation with all the electrons."}, "notes": ["Sites are numbered by element in the order of the structure's list, and are given only where an element's atoms differ by 0.05 e or more.", "A Bader charge is not an oxidation state: in a salt it's usually smaller, and in an alloy it also counts how the atoms share the space.", "Our own script averages the atoms' charges, and gives any maximum of the density on a bond between two like atoms of a non-metal or metalloid to those atoms.", "The remaining notes are on the crystal's structure and ground state.", "r²SCAN+rVV10 puts Cu's and Ag's filled d levels too high, so such a compound's gap is typically 0.6 to 1.1 eV too narrow, and can close."], "caution": "The crystal's structure or ground state is in some doubt; see the notes after the results.", "values": {"mean_charges_e": {"Ag": 0.26, "Sr": 1.52, "Y": 1.97, "Se": -1.25}, "charges_of_unlike_sites_e": {"Se1": -1.18, "Se2": -1.0, "Se3": -1.37, "Se4": -1.29}, "mean_basin_volumes_Å3": {"Ag": 21.7, "Sr": 19.4, "Y": 15.1, "Se": 32.9}}, "structure": {"cell": {"a": 18.014, "b": 4.109, "c": 8.591, "beta": 103.2}, "sites": [["Ag", "4i", 0.0277, 0, 0.7119], ["Sr", "4i", 0.3684, 0, 0.9287], ["Y", "4i", 0.335, 0, 0.4121], ["Se", "2a", 0, 0, 0], ["Se", "2d", 0, 0.5, 0.5], ["Se", "4i", 0.1714, 0, 0.3595], ["Se", "4i", 0.1824, 0, 0.8259]], "relaxed_in": "r²SCAN+rVV10", "starting_structure": "a calculated one from the Open Quantum Materials Database"}, "ground_state": {"method": "r²SCAN+rVV10", "program": "our DFT code", "energy_above_hull_meV_per_atom": 11, "magnetic_order": "none"}, "notes_on_the_results": {"notes": ["The remaining notes are on the crystal's structure and ground state.", "The crystal lies 11 meV per atom above another structure of this formula, one from Alexandria in space group P2_1/m."]}, "run_times": {"this_property": ["Our DFT code, r²SCAN+rVV10 single point with Bader charges (12 atoms, 144 k-points): 14 s on 16 vCPUs (AMD EPYC)."]}}